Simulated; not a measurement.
{"material": "amorphous Zr₆₇Lu₃₃ oxynitride with 50% N", "nominal_atomic_percent": {"Lu": 13.37, "N": 29.74, "O": 29.74, "Zr": 27.15}, "how_its_cells_were_made": "The learned potential PET-MAD-S 1.6 cooled 6 melts of about 98 atoms (starting temperature 4000 to 4400 K) at 88 to 850 K/ps, with its pressure corrected to DFT's, to 45% of their starting temperature, and then to 300 K in a few ps. VASP, in r²SCAN+rVV10 without spin, then relaxed each glass's atoms and volume at 0 K. Springs kept the hot anions from pairing. So fast a quench leaves more disorder than a real glass has, and the composition may really crystallise or unmix.", "cell": "Number 3 of 6. One cell's values scatter about the glass's.", "atoms_in_the_cell": {"Lu": 13, "N": 29, "O": 28, "Zr": 26}, "structure": {"method": "A learned potential's quench, last relaxed in r²SCAN+rVV10 by our DFT code.", "cubic_cell_side_angstrom": 11.04, "positions_angstrom": {"Lu": [[10.7, 9.52, 10.56], [9.94, 7.21, 2.35], [9.01, 1.83, 5.43], [5.04, 0.37, 9.28], [3.46, 3.01, 1.51], [2.67, 3.36, 9.36], [8.61, 5.71, 10.68], [5.32, 0.2, 1.86], [7.06, 3.45, 1.9], [10.82, 3.37, 0.46], [7.9, 10.47, 7.49], [8.04, 2.36, 9.81], [10.25, 7.57, 7.85]], "N": [[8.21, 8.85, 5.64], [7.68, 3.25, 4.07], [4.1, 6.95, 9.51], [5.93, 6.09, 6.63], [7.07, 6.79, 9.16], [8.13, 6.43, 3.33], [3.21, 4.71, 7.66], [9.85, 0.41, 3.77], [3.34, 9.97, 9.55], [0.9, 7.95, 9.2], [9.19, 2.9, 7.75], [2.9, 7.51, 1.31], [6.45, 5.48, 0.86], [1.04, 2.67, 7.68], [0.4, 8.76, 6.39], [7.18, 10.12, 2.71], [5.27, 2.41, 2.54], [7.09, 0.76, 5.73], [0.67, 10.86, 1.22], [5.43, 6.88, 3.58], [3.08, 7.93, 7.05], [10.71, 3.02, 2.55], [9.86, 0.19, 6.76], [5.89, 8.79, 0.53], [4.36, 3.02, 5.62], [2.65, 8.13, 3.99], [4.8, 0.01, 4.11], [2.17, 4.94, 1.92], [3.77, 1.76, 8.37]], "O": [[2.66, 10.91, 6.53], [3.29, 10.15, 1.33], [7.39, 1.46, 1.01], [8.79, 10.03, 0.29], [4.26, 1.14, 0.13], [10.03, 1.73, 10.22], [7.18, 0.6, 9.13], [5.4, 8.79, 5.76], [2.58, 5.49, 4.7], [1.79, 2.33, 0.1], [6.15, 9.38, 8.55], [10.95, 5.92, 3.86], [4.09, 4.07, 10.79], [0.63, 6.07, 6.89], [10.99, 8.54, 3.68], [0.83, 10.89, 9.29], [9.12, 9.09, 8.9], [8.66, 3.75, 0.33], [2.19, 2.4, 3.37], [1.81, 10.64, 3.85], [6.7, 4.05, 9.17], [8.44, 7.54, 0.68], [8.56, 5.7, 5.97], [10.55, 3.66, 5.3], [1.36, 5.07, 9.85], [10.51, 5.63, 0.84], [9.51, 5.59, 8.62], [0.37, 8.1, 1.03]], "Zr": [[10.65, 1.33, 8.31], [4.16, 4.98, 6.0], [6.65, 10.14, 4.68], [2.89, 1.93, 6.69], [1.4, 6.27, 0.45], [7.54, 5.27, 7.79], [1.11, 4.1, 3.5], [1.7, 9.16, 2.31], [2.3, 6.44, 8.36], [3.47, 9.79, 5.02], [6.65, 7.22, 1.91], [7.03, 7.08, 5.08], [1.91, 9.48, 7.99], [9.06, 4.77, 4.23], [10.08, 9.81, 5.18], [2.31, 0.32, 10.89], [5.16, 7.79, 7.73], [1.1, 7.26, 5.15], [5.74, 2.06, 4.52], [10.71, 4.19, 7.26], [7.45, 8.76, 10.2], [8.62, 0.15, 1.9], [3.99, 8.54, 10.92], [3.5, 6.52, 3.03], [5.42, 5.39, 10.17], [0.62, 1.03, 2.92]]}}, "density": {"method": "The volume that VASP's r²SCAN+rVV10 gave after the learned potential's quench.", "known_error": "It was 4% from the measured density (root mean square) in 45 oxide glasses and dense films.", "g_per_cm3": 6.79}, "thermal_conductivity": {"method": "Calculated by the harmonic theory of Allen and Feldman, in r²SCAN+rVV10 without spin, by our plane-wave PAW DFT code. That relaxed the cell's atoms again at its volume, to 0.003 eV/Å, and found its force constants by perturbation theory, at 500 eV and Γ. They were interpolated to 4×4×4 wavevectors, with the long-ranged forces of the Born charges. A mode's diffusivity sums its couplings to the others by the heat flux, and we gave that sum's delta function a Gaussian's standard deviation of 1.1 meV, which is four spacings of the lower half of the modes. The modes have Bose–Einstein statistics, and the structure is frozen at every temperature. Anharmonicity, the long free paths of sound waves, any electrons' heat and a film's interfaces are left out.", "known_error": "It usually reads low, and it failed its check on films. For about 55 bulk oxide glasses at room temperature, it gave a median 0.8 of the measured value, and 0.65 to 1.1 for eight in ten. About a quarter of those were measured as diffusivities, which we multiplied by our own heat capacities. For 19 oxide and nitride films the median was 0.8 too, but that range was 0.5 to 1.6, and it predicted the changes between one laboratory's films no better than assuming none. In–Zn and In–Ga–Zn oxides read 0.45 to 0.75, and no oxide of Hf or Zr could be checked. Other temperatures are nearly unchecked, and the cold values can be much lower still, as Si₃N₄'s was at 100 K.", "at_300_k_w_per_m_k": 0.791, "along_x_y_and_z_at_300_k_w_per_m_k": [0.749, 0.805, 0.818], "by_temperature_w_per_m_k": {"100 K": 0.406, "150 K": 0.554, "200 K": 0.662, "250 K": 0.738, "300 K": 0.791, "400 K": 0.856, "500 K": 0.892, "600 K": 0.913}}, "dielectric_response": {"method": "Perturbation theory in r²SCAN+rVV10 by our DFT code, on a shifted 2×2×2 mesh, with the ions' part from the harmonic modes at Γ. One soft mode can dominate that part in a cell.", "known_error": "These weren't themselves checked against measurements. In 356 oxide cells both constants were a median 2% above those of a method in VASP, whose static constant erred by about 25% against measured oxides. That one was 1.6 to 1.8 times too high for five of nine films with much La or Zr, and only 0.4 to 0.6 of the four highest measured constants, those of Nb₂O₅, SrTa₂O₆, LaLuO₃ and a bismuth borate.", "electronic_dielectric_constant": 5.95, "static_dielectric_constant": 22.5, "mean_born_charges_e": {"Lu": 3.71, "N": -3.28, "O": -2.71, "Zr": 4.73}}, "notes_on_the_results": {"remarks": ["4 of the 6 melts showed Bragg peaks at first, and ended amorphous only when cooled again, faster."]}, "run_times": ["r²SCAN+rVV10 relaxation, perturbation theory with a field and Allen–Feldman sums in our DFT code (96 atoms): 729 s on 16 vCPUs (AMD EPYC)."]}